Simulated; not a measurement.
{"formula": "C11H9FN2O3", "space_group": "P-1", "property": "refractive index and optical absorption", "method": {"name": "r²SCAN+rVV10 by independent particles, moved to HSE06's gap, without excitons, local fields, phonons or spin–orbit coupling", "program": "dft", "known_error": "In our tests on three crystals of molecules or rare-gas atoms the refractive index was 6 to 9% too high, partly because their relaxed cells are denser than the measured ones."}, "notes": ["Local fields, which are strong in a molecule or a molecular ion, would lower the index most along its bonds, and can halve the birefringence, though they hardly changed a carbonate's.", "The onsets rest on HSE06's gap, which is too narrow in such crystals, and leave out excitons, which lower a real edge and so take back much of that error, or reverse it. In our two tests, that gap lay 0.3 and 0.4 eV above the measured edge of absorption.", "Coordinates of k are in the reciprocal axes of the conventional cell.", "The remaining notes are on the crystal's structure and ground state.", "In a crystal of molecules, the gap in r²SCAN+rVV10 was typically 35 to 45% narrower than by G₀W₀ in our tests."], "values": {"refractive_index_at_long_wavelengths": 1.74, "electronic_permittivity": 3.04, "refractive_index_at_589_nm": 1.79, "refractive_index_at_589_nm_by_polarisation": {"at 44° from c": 1.51, "at 28° from b": 1.84, "at 48° from c": 1.98}, "birefringence_at_long_wavelengths": 0.421, "birefringence_at_589_nm": 0.476, "abbe_number": 23, "onset_of_direct_absorption_at_1_per_μm_eV": 4.42, "onset_above_band_gap_eV": 0.0, "onset_of_direct_absorption_at_10_per_μm_eV": 4.43, "direct_absorption_at_589_nm_per_μm": 0, "efficiency_of_an_ideal_solar_cell_0.5_μm_thick_by_direct_absorption_percent": 0.0}, "structure": {"cell": {"a": 4.942, "b": 5.751, "c": 17.118, "alpha": 87.26, "beta": 91.31, "gamma": 82.72}, "sites": [["C", "2i", 0.0031, 0.1625, 0.1265], ["C", "2i", 0.0095, 0.3569, 0.6598], ["C", "2i", 0.037, 0.1894, 0.4086], ["C", "2i", 0.0969, 0.5766, 0.8809], ["C", "2i", 0.1667, 0.6415, 0.5677], ["C", "2i", 0.1836, 0.4179, 0.6028], ["C", "2i", 0.1943, 0.4703, 0.3172], ["C", "2i", 0.2166, 0.0942, 0.0686], ["C", "2i", 0.2167, 0.2428, 0.3512], ["C", "2i", 0.3071, 0.5066, 0.8237], ["C", "2i", 0.3877, 0.5292, 0.2587], ["H", "2i", 0.0337, 0.1808, 0.6865], ["H", "2i", 0.0553, 0.0131, 0.4351], ["H", "2i", 0.0712, 0.5278, 0.1259], ["H", "2i", 0.0988, 0.1119, 0.1843], ["H", "2i", 0.1631, 0.9436, 0.8796], ["H", "2i", 0.1848, 0.5263, 0.9395], ["H", "2i", 0.3101, 0.6801, 0.5234], ["H", "2i", 0.3737, 0.1103, 0.3324], ["H", "2i", 0.3987, 0.8356, 0.0161], ["O", "2i", 0.2391, 0.8724, 0.0517], ["O", "2i", 0.3619, 0.234, 0.0404], ["O", "2i", 0.3819, 0.2755, 0.8178], ["N", "2i", 0.4126, 0.7474, 0.2372], ["N", "2i", 0.44, 0.6355, 0.7779], ["F", "2i", 0.3804, 0.2513, 0.5801]], "relaxed_in": "r²SCAN+rVV10", "starting_structure": "a measured one from the Crystallography Open Database"}, "ground_state": {"method": "r²SCAN+rVV10", "program": "dft", "energy_above_hull_meV_per_atom": 295, "magnetic_order": "none"}, "notes_on_the_results": {"notes": ["Every transition is moved up by 0.78 eV, which makes the least direct gap 4.42 eV, as in HSE06. That is also its band gap.", "The transition across r²SCAN+rVV10's least direct gap, at the zone-boundary point k = (0.5, 0.5, 0), is allowed: its Kane energy 2|p|²/m is 1.71 eV, as a mean over polarisations.", "Some polarisation reaches 1 per μm at 4.42 eV, and at 4.71 eV all of them do, a spread of 0.29 eV. The first polarisation lies at 42° from a and the last at 47° from c, 80° apart.", "Up to 11 eV, the mean ε₂, smoothed by 0.1 eV, has 5 peaks, of which the lowest in energy and the most prominent are 3.3 at 4.9 eV, 4.6 at 6.0 eV, 1.3 at 7.2 eV and 1.8 at 8.2 eV.", "The remaining notes are on the crystal's structure and ground state.", "Its volume ends 9% smaller than in the measured structure from which it began. The calculation leaves out thermal and zero-point expansion."]}, "run_times": {"this_property": ["HSE06 single point with band energies (52 atoms, 12 k-points, bands at 7 k-points): 27 s on 16 vCPUs (AMD EPYC).", "r²SCAN+rVV10 single point with independent-particle optics (52 atoms, 40 k-points, 20-point k-mesh for the optics, 209 bands, k·p interpolation between the k-points): 31 s on 16 vCPUs (Intel Xeon).", "r²SCAN+rVV10 single point with independent-particle optics (52 atoms, 40 k-points, 1 k-point for the optics, 77 empty bands): 23 s on 16 vCPUs (AMD EPYC).", "Together these used 22 vCPU-minutes."]}}